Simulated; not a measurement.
{"formula": "NaLiBa2Br6", "space_group": "P2_1/c", "property": "Bader charges", "method": {"name": "r²SCAN+rVV10, with Bader's analysis of the density", "program": "our DFT code", "known_error": "In our tests on over 100 crystals, our DFT code's and VASP's mean charges of an element differed by 0.01 e in the median, and by about 0.3 e at most, in perchlorates, where our DFT code's match a calculation with all the electrons."}, "notes": ["A Bader charge is not an oxidation state: in a salt it's usually smaller, and in an alloy it also counts how the atoms share the space.", "Our own script averages the atoms' charges, and gives any maximum of the density on a bond between two like atoms of a non-metal or metalloid to those atoms.", "The remaining notes are on the crystal's structure and ground state.", "The gap of a halide in r²SCAN+rVV10 is typically 25 to 35% too narrow, by our tests."], "structure": {"cell": {"a": 7.077, "b": 8.166, "c": 12.566, "beta": 124.34}, "sites": [["Na", "2a", 0, 0, 0], ["Li", "2d", 0.5, 0, 0.5], ["Ba", "4e", 0.2898, 0.1049, 0.7503], ["Br", "4e", 0.1536, 0.0223, 0.2599], ["Br", "4e", 0.2276, 0.6791, 0.0515], ["Br", "4e", 0.3893, 0.1888, 0.0542]], "relaxed_in": "r²SCAN+rVV10", "starting_structure": "a calculated one from the Alexandria database"}, "values": {"mean_charges_e": {"Na": 0.86, "Li": 0.91, "Ba": 1.58, "Br": -0.82}, "mean_basin_volumes_Å3": {"Na": 8.9, "Li": 3.9, "Ba": 27.2, "Br": 38.8}}, "ground_state": {"method": "r²SCAN+rVV10", "program": "our DFT code", "energy_above_hull_meV_per_atom": 15, "magnetic_order": "none"}, "run_times": {"this_property": ["Our DFT code, r²SCAN+rVV10 single point with Bader charges (20 atoms, 72 k-points): 21 s on 16 vCPUs (Intel Xeon)."]}}